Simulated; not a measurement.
{"fragment": "CH2NH", "formula": "CH3N", "face": "RhAl(110)", "about": "Part of a network of reactions for the thermal atomic layer deposition of RhAl on itself. The slab was cut from the crystal at rev-vdW-DF2's lattice (a = 2.990 Å), and is 6.4 Å thick, with its lowest 50% of atoms held and Al and Rh outermost. In rev-vdW-DF2 it had the lowest surface energy of 8 endings of 5 low-index faces that aren't polar, each in its smallest cell, at chemical potentials midway between those of the film's equilibria with its two neighbouring solids. In rev-vdW-DF2's tests of this slab with Cl, CO and an adatom, a finer k-mesh than the energies' moved an energy of adsorption by up to 0.04 eV (2.3%), a wider cell (where the site was the same) by 0.009 eV (0.5%), and more held layers by 0.06 eV (3.7%), where the percentages are of those energies' mean size.", "method": "Plane-wave PAW DFT. rev-vdW-DF2 made the structures and vibrations, from starts that learned potentials proposed, and r²SCAN+rVV10, optB88-vdW and RPBE are single points on those structures. optB88-vdW is close kin to rev-vdW-DF2, so their agreement shows little, and RPBE has no dispersion, so it binds large fragments too weakly. A star marks what is adsorbed. Each fragment is alone in its cell on a clean face, where a film that grows is crowded and rough. Energies are electronic, with no zero-point energy unless they say so. The slab is Al32Rh32, with its lowest 32 atoms held, in a cell of 1.01 nm² by 22.5 Å, with a dipole correction. Its k-mesh is 2×2 shifted for structures and 3×3 for energies, which are extrapolated from a Gaussian smearing of 0.2 eV. Each energy had a search for lower electronic states. rev-vdW-DF2's also tested for a magnet, and the other methods have spin only where it found one. Free molecules and solids were relaxed in rev-vdW-DF2 too, in cells and meshes of their own, and each method has one cutoff for them and the slab. Atoms count as bonded within 1.22 times the sum of their covalent radii plus 0.1 Å, and hollows of different stacking aren't told apart. Wavenumbers are with the slab held still, so by the reduced mass the stretch of a bond to one of its atoms is too low, by up to about half where that atom is much the lighter.", "search": "The learned potential PET-MAD relaxed 40 starts, which were made by docking it at random sites. It then tried 16 changes to the lowest. Another learned potential relaxed 96 more starts. DFT relaxed 5 of the proposed structures.", "known_errors": ["Against 9 binding energies of H, O and small molecules on Ru, Rh and Ir, derived from measurements, the mean absolute error was 0.33 eV (29% of the mean size) in rev-vdW-DF2, 0.49 (43%) in r²SCAN+rVV10, 0.33 (29%) in optB88-vdW and 0.29 (25%) in RPBE. In rev-vdW-DF2, all of them were too strong. RPBE's error is mostly that of NH₃ and two alkanes, which it binds too weakly or not at all. In rev-vdW-DF2, 7 differences between them of over 0.2 eV (0.61 on average) were 25% off, and 100% had the right sign. So rev-vdW-DF2 missed our pass mark (0.2 eV and 25%, with differences under 50% off and 85% right in sign). Trends between faces are barely tested. No measured case had a halogen, a precursor or a large ligand, or was on Mo or a compound.", "A random 75 early fragments were searched again, about three times as hard and from another seed. In rev-vdW-DF2 that found a state over 0.1 eV lower (3% of a mean formation energy) in 6 of them, by at most 0.8 eV. The larger ones among them had had about 50 to 65 starts on PET-MAD, where later ones have 112."], "adsorption_energy_eV": {"reaction": "CH2NH(g) → CH2NH*", "rev-vdW-DF2": -1.37, "r²SCAN+rVV10": -1.53, "optB88-vdW": -1.33, "RPBE": -0.54, "range": "0.99 eV, 83% of their mean size (0.20 eV without RPBE)", "signs": "agree"}, "formation_energy_eV": {"reaction": "CH4(g) + NH3(g) → CH2NH* + 2 H2(g)", "rev-vdW-DF2": 1.03, "r²SCAN+rVV10": 1.16, "optB88-vdW": 1.01, "RPBE": 1.92, "range": "0.91 eV, 71% of their mean size (0.15 eV without RPBE)", "signs": "agree"}, "desorption": {"about": "Whole, by detailed balance with an ideal gas, assuming that every collision sticks with no barrier, on 15 sites a nm². It may react sooner. The adsorbate's atoms vibrate harmonically on a rigid slab, with imaginary modes and those under 50 cm⁻¹ raised to that, which understates the entropy of what is loosely bound.", "°C": [200, 300, 400], "rev-vdW-DF2_zero_point_change_on_adsorbing_eV": 0.06, "free_energy_of_adsorption_at_10_Pa_eV": {"rev-vdW-DF2": [-0.03, 0.24, 0.51], "r²SCAN+rVV10": [-0.19, 0.08, 0.35], "optB88-vdW": [0.01, 0.28, 0.55]}, "log10_rate_constant_per_s": {"rev-vdW-DF2": [3.8, 6.2, 7.9], "r²SCAN+rVV10": [2.2, 4.9, 6.7], "optB88-vdW": [4.3, 6.6, 8.2], "range": [2.1, 1.7, 1.5]}, "unbound_at_this_structure_or_too_weakly_bound_for_a_rate_in": ["RPBE"]}, "in_rev-vdW-DF2": {"bonded": "C to 1 Rh; N to 1 Al and 1 Rh", "bonds_to_the_slab_Å": {"C1–Rh(s)": [2.15], "N4–Al(s)": [1.91], "N4–Rh(s)": [2.21]}, "own_bonds_Å": {"C1–H2": 1.1, "C1–H3": 1.1, "C1–N4": 1.46, "N4–H5": 1.03}, "bader_charge_e": -0.75, "bader_charges_e": {"C1": 0.18, "H2": 0.0, "H3": 0.0, "N4": -1.3, "H5": 0.36}, "work_function_eV": {"clean": 5.05, "with_it": 4.63}, "d_band_centre_of_the_bonded_atoms_when_clean_eV": -1.61, "largest_move_of_a_slab_atom_Å": 0.19, "wavenumbers_cm-1": "167 213 337 439 503 609 672 959 1035 1110 1221 1431 2926 2983 3337", "poses_and_their_eV_above_it_on_the_structures_mesh": [["C to 1 Rh; N to 1 Al and 1 Rh", 0.0], ["C to 1 Rh; N to 1 Al and 1 Rh", 0.06], ["C to 1 Al and 1 Rh; N to 1 Al and 1 Rh", 0.17], ["C to 1 Rh; N to 2 Al", 0.22]], "structure_Å": "C1 0.00 0.00 1.87; H2 0.83 -0.39 2.47; H3 -0.96 -0.19 2.38; N4 0.16 1.40 1.52; H5 0.45 2.02 2.28; Rh(s) 0.02 -0.82 -0.11; Al(s) -1.05 1.80 0.10; Rh(s) 1.66 1.55 -0.11"}, "run_times": ["a search for a fragment's poses with the learned potential PET-MAD (69 atoms): 82 s on 16 vCPUs (AMD EPYC).", "relaxations with a learned potential, and not DFT (69 atoms): 12 s on one shared H100.", "rev-vdW-DF2 relaxation of a slab, 6 runs (64 to 69 atoms): 21 to 121 s each on 16 vCPUs (AMD EPYC, Intel Xeon).", "rev-vdW-DF2 single point on a slab, with a search for lower electronic states, 3 runs (64 to 69 atoms): 12 to 166 s each on 16 vCPUs (AMD EPYC).", "r²SCAN+rVV10 single point on a slab, with a search for lower electronic states, 2 runs (64 to 69 atoms): 55 to 79 s each on 16 vCPUs (AMD EPYC).", "optB88-vdW single point on a slab, with a search for lower electronic states, 2 runs (64 to 69 atoms): 19 to 25 s each on 16 vCPUs (AMD EPYC).", "RPBE single point on a slab, with a search for lower electronic states, 2 runs (64 to 69 atoms): 16 to 37 s each on 16 vCPUs (AMD EPYC, Intel Xeon).", "rev-vdW-DF2 force constants of an adsorbate by finite differences in the DFT code (69 atoms): 371 s on 16 vCPUs (Intel Xeon)."]}